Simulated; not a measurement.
{"formula": "NiNbO4", "space_group": "C2/m", "property": "plasma frequency and Fermi velocity", "method": {"name": "r²SCAN+U (U = 2.4 eV on Ni)", "program": "The DFT code and BoltzTraP2 26.3.1", "known_error": "In our tests on 28 metals, its plasma frequencies missed the measured ones by 13% in the median and were mostly too high, most of all in the magnets Fe and FeSn, at 1.7 and 2.6 times the measured."}, "notes": ["BoltzTraP2 interpolated the bands from 1102 irreducible k-points. The sums over the Fermi surface are at 300 K, without spin–orbit coupling. The plasma frequency is Drude's, unscreened. All electrons are taken to have one mean free path λ, which isn't calculated. Correlations that make electrons heavier are left out.", "These figures depend on the U, and this method can leave a real Mott insulator metallic.", "These are the figures of the magnetic order that is given, and can change much with that order.", "The remaining notes are on the crystal's structure and ground state.", "r²SCAN+U can choose the wrong magnetic order, or give one to a crystal that really has none."], "caution": "Some of these results are doubtful; see the notes after them.", "values": {"plasma_frequency_eV": 1.06, "rms_fermi_velocity_1e5_m_per_s": 1.58, "resistivity_times_mean_free_path_1e-16_ohm_m2": 73.5, "lowest_plasma_frequency_eV": 0.53, "highest_plasma_frequency_eV": 1.31, "resistivity_times_mean_free_path_along_best_axis_1e-16_ohm_m2": 52.5, "resistivity_times_mean_free_path_along_worst_axis_1e-16_ohm_m2": 270, "spin_polarisation_of_current_percent": 100}, "structure": {"cell": {"a": 12.49, "b": 3.823, "c": 6.468, "beta": 108.92}, "sites": [["Ni", "4i", 0.2034, 0, 0.3257], ["Nb", "4i", 0.1037, 0, 0.7317], ["O", "4i", 0.0534, 0, 0.3634], ["O", "4i", 0.1425, 0, 0.0244], ["O", "4i", 0.2617, 0, 0.6369], ["O", "4i", 0.3619, 0, 0.2992]], "relaxed_in": "r²SCAN+U (U = 2.4 eV on Ni)", "starting_structure": "a calculated one from the Alexandria database"}, "ground_state": {"method": "r²SCAN+U", "program": "dft", "energy_above_hull_meV_per_atom": 105, "magnetic_order": "ferromagnetic"}, "notes_on_the_results": {"notes": ["The plasma frequency is 1.31 eV along b, 1.18 at 9° from the normal to the ab plane and 0.53 at 9° from a, with a root mean square of 1.06.", "The resistivity times λ is 52.5 × 10⁻¹⁶ Ω m² along b, 55.4 at 6° from c and 270 at 6° from the normal to the bc plane, with a harmonic mean of 73.5.", "The mean plasma frequency is 1.06 eV for the majority spin and 0.00 eV for the minority spin, which add in squares. In these sums the two spins have 0.21 and 0.00 states per eV and atom. With one relaxation time, the current's spin polarisation is 100%, in favour of the majority spin.", "In this method it has few carriers, whose number rests on a slight overlap of the bands, so these figures are only rough.", "The remaining notes are on the crystal's structure and ground state.", "The crystal comes out as a metal with its U, which suits insulators: a U favours moments, and an order of charges or orbitals that would open a gap can be missed."]}, "run_times": {"this_property": ["r²SCAN+U single point with band energies, 6 runs (12 atoms, 640 k-points, spin-polarised): from 27 s (bands at 144 k-points) to 43 s (bands at 551 k-points) on 16 vCPUs (AMD EPYC), summing to 3.8 min.", "BoltzTraP2, band interpolation and Boltzmann transport, 3 runs (12 atoms, 4 bands): from 3 s (396 irreducible k-points) to 8 s (1,102 irreducible k-points) on 4 vCPUs (AMD EPYC), summing to 15 s.", "Together these used 61 vCPU-minutes."]}}